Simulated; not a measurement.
{"formula": "Ba6PTe2I3", "space_group": "C2/m", "property": "orbital make-up of the electronic states", "method": {"name": "r²SCAN+rVV10, with Löwdin's projections of the states", "program": "our DFT code", "known_error": "In our tests on 61 crystals, our DFT code and VASP agreed within 0.05 eV on a centre and 1 point on a share nine times in ten, but another choice of orbitals often changes a share by 10 to 60% of itself, and typically moves a centre by 0.1 eV, or by 0.3 for an early metal's d and 0.7 for a metal's p."}, "notes": ["Our DFT code projects the states on free atoms' orbitals, made orthogonal by Löwdin's method, and our own script averages over energy, so counts and shares are approximate.", "A shell's centre is the mean energy of the middle 80% of its filled states, over all its element's atoms, and its marks are the means around their 10% and 90% points. Its count includes its share of the bonds, so a formally empty shell has one too.", "Energies are from the Fermi level, and states are counted down to −17 eV. A shell may have gaps between its marks, so its centre is a mean and needn't be a level. Weight in a distant band can pull a mark far out, and the centre too.", "Densities of states are of both spins, and are converged to about 5%, except beside narrow peaks and in dips. Those at the Fermi level are averaged over about 0.1 eV, so beside a steep edge they take in its tail.", "The rest of the states lies in shells that aren't named, such as most elements' outer s, or in no orbital, as between the atoms. Most metals' empty p shells aren't projected on, so their neighbours' counts and shares take in part of that weight.", "The empty d shell of Ba is projected on for the shares, and not for the counts.", "The d shell of Ba is wide enough to take in part of the neighbours' states, so its weight at the Fermi level can be too high.", "These states are calculated without spin–orbit coupling, which would split Ba 5p, I 5p and Te 5p."], "structure": {"cell": {"a": 8.472, "b": 14.632, "c": 8.497, "beta": 109.34}, "sites": [["Ba", "4i", 0.2357, 0, 0.7744], ["Ba", "8j", 0.2296, 0.156, 0.2208], ["P", "2a", 0, 0, 0], ["Te", "4g", 0, 0.3343, 0], ["I", "2d", 0, 0.5, 0.5], ["I", "4h", 0, 0.1743, 0.5]], "relaxed_in": "r²SCAN+rVV10", "starting_structure": "a calculated one from the Alexandria database"}, "values": {"filled_shells": {"Ba 5p": {"electrons_per_atom": 6.0, "centre_eV": -14.9, "lower_mark_eV": -15.3, "upper_mark_eV": -14.5}, "P 3p": {"electrons_per_atom": 5.0, "centre_eV": -2.3, "lower_mark_eV": -2.7, "upper_mark_eV": -2.3}, "Te 5s": {"electrons_per_atom": 1.8, "centre_eV": -11.8, "lower_mark_eV": -13.2, "upper_mark_eV": -11.8}, "Te 5p": {"electrons_per_atom": 5.4, "centre_eV": -3.55, "lower_mark_eV": -4.0, "upper_mark_eV": -3.3}, "I 5p": {"electrons_per_atom": 5.7, "centre_eV": -5.5, "lower_mark_eV": -5.9, "upper_mark_eV": -5.2}}, "states_at_the_fermi_level_per_eV_per_atom": 0.39, "mean_states_per_eV_per_atom_in_ranges_from_the_fermi_level": {"−1.5 to 0 eV": 0.11, "−0.3 to 0 eV": 0.32, "0 to 0.3 eV": 0.5, "0 to 1.5 eV": 0.71}, "shares_at_the_fermi_level_percent": {"Ba 5d": 89, "I 5p": 2, "Te 5p": 1, "P 3p": 1, "the rest": 6}, "states_at_the_fermi_level_per_eV_per_atom_of_its_element": {"Ba 5d": 0.69, "P 3p": 0.042, "Te 5s": 0.001, "Te 5p": 0.035, "I 5p": 0.031}}, "ground_state": {"method": "r²SCAN+rVV10", "program": "our DFT code", "energy_above_hull_meV_per_atom": 0, "magnetic_order": "none"}, "notes_on_the_results": {"notes": ["Within 1.5 eV of the Fermi level the density of states, per eV and atom and averaged over about 0.1 eV, is highest (0.96) at +1.30 eV. Unaveraged, it is under 0.002, as in a gap or a very light band, from about −2.19 to −0.74 eV."]}, "run_times": {"this_property": ["Our DFT code, r²SCAN+rVV10 single point with density of states, 2 runs (12 atoms, 5×5×5 k-mesh, 800-point k-mesh for the density of states): 63 s to 3.1 min each on 16 vCPUs.", "Of these, the runs added for the analysis of the shells (methods run: r²SCAN+rVV10) used 17 vCPU-minutes.", "Of these, the runs added for the analysis of the Fermi level (methods run: r²SCAN+rVV10) used 50 vCPU-minutes.", "A calculation may also rest on runs that weren't added for it."]}}